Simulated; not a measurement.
{"material": "Cr(110) on Sr-ended SrZrO₃(101) (orthorhombic perovskite structure)", "family": "metal films on oxides and halides", "design": {"metal": "Cr(110)", "substrate": "SrZrO3(101):Sr"}, "interface": "Cr(110) on Sr-ended SrZrO₃(101) (orthorhombic perovskite structure)", "metal_structure": "bcc", "model": "A clean film on a clean face, at 0 K. It is strained to a common cell with at least six of its atoms to a layer, and never to a smaller one or a multiple of that, even where the two lattices match, so it usually meets the face at many different sites. The work of adhesion is the work to part them, or twice the metal's surface energy if that is less. The contact angle follows from it by the Young–Dupré equation.", "method": "r²SCAN+rVV10 with PAW at 450 eV, in our DFT code. The learned potential PET-MAD searched for the face's reconstruction and the film's placing, and DFT relaxed the lowest that it found, with the ceramic's lower half held and the film's outer layers rigid. There is no dipole correction. Each material's crystal and surface energy, and an insulator's band edges, were calculated once beforehand, and aren't among this design's timed runs.", "check_against_measurements": {"summary": "The work of adhesion was compared with published wetting, mostly read at second hand (Harding 1970, Ogino 1973, Li 1992, Gladkikh 2015, and others). Nearly all is of liquid drops, whose works were divided by 0.78, the median ratio of the liquids' measured tensions to the calculated surface energies. On 46 pairs, changes were 0.73 J/m² off, against 0.84 for predicting none, but changes of substrate alone were no better than predicting none, and Fe, Co and Ni on silica came out about 1 J/m² too low. So the least change is supported only for a change of metal. A single contact angle, fitted to all pairs, does better, at 0.60. Pairs that reacted in the laboratory were left out, though some are allowed here, such as Ti on MgO. The angle was not scored, and the height and the barrier are unchecked. Three pairs that were found later, on Y₂O₃ and BaTiO₃, were missed by 0.4 to 0.6 J/m², and leave those figures nearly as they are. Only 16 of the listed crystals were compared, so the rest are unchecked, as are films of Sb, Bi and compounds.", "properties": {"work of adhesion": {"bar": "missed, with an error in a change of 0.73 J/m² where at most 0.45 was allowed, and 73% of signs right where 80% were needed", "least_change_taken_as_resolved": "0.8 J/m²"}}, "failed": {"a work of adhesion's change between two substrates": "an error in a change of 0.68 J/m², against a bar of 0.45 and 0.60 for predicting no change"}}, "known_limit": "The work to part is the strained film's, while the metal's surface energy is the unstrained one. The contact angle, the cap on the work of adhesion and any interface energy therefore mix the two, and may be biased where the strain changes the film's area by over 5%, as it does in this cell. The size of that bias wasn't calculated.", "warnings": ["This face's ending names its highest atoms, or an ionic crystal's highest cation, which needn't make up its whole outer plane.", "To fit the cell, the film is strained by over 7% in one direction, far more than a thick film would hold. The work to part is that strained film's, while the metal's surface energy, which sets the contact angle and caps the work of adhesion, is the unstrained one.", "This method makes chromium far too magnetic, with 2.4 to 2.8 μB inside test films and a lattice constant of 2.945 Å in our DFT code, and 2.7 μB and 2.950 Å for the crystal in VASP, against a measured 0.62 μB and 2.884 Å (as quoted by Harris-Lee et al. 2021, arXiv:2103.02532). Held nonmagnetic, in cells of other strains, its surface energy was a quarter higher, and its work to part about 0.1 J/m² higher on three oxides and 1.0 higher on one nitride. So its values needn't be real chromium's.", "The pair was screened for reactions by a potential with no spin, which can miss this metal's."], "caution": "Some of these results are doubtful; see the notes after them.", "work_of_adhesion_J_per_m2": 1.69, "work_to_part_J_per_m2": 1.69, "work_to_part_before_sides_relax_J_per_m2": 2.48, "work_to_part_by_PET_MAD_J_per_m2": 1.23, "given_back_as_sides_relax_J_per_m2": {"film": 0.58, "ceramic": 0.21}, "contact_angle_degrees": 117, "metal_surface_energy_J_per_m2": 3.13, "ceramic_surface_energy_mean_of_both_faces_J_per_m2": 1.44, "first_layer_above_highest_ceramic_atom_angstrom": 2.55, "first_layer_to_nearest_ceramic_atom": {"Cr–Sr": {"least_angstrom": 3.11, "mean_angstrom": 3.33, "film_atoms": 12, "film_atoms_near_the_least": 10, "near_means_within_angstrom": 0.35}, "Cr–O": {"least_angstrom": 1.92, "mean_angstrom": 3.13, "film_atoms": 12, "film_atoms_near_the_least": 4, "near_means_within_angstrom": 0.35}, "Cr–Zr": {"least_angstrom": 3.99, "mean_angstrom": 4.96, "film_atoms": 12, "film_atoms_near_the_least": 4, "near_means_within_angstrom": 0.35}}, "in_the_top_angstrom_of_a_cell_of_the_bare_face": "4 O and 4 Sr", "area_angstrom2": 67.2, "film_principal_strains": [-0.0171, -0.0716], "angle_as_laid_between_film_shortest_in_plane_bond_and_face_shortest_repeat_degrees": 33.7, "k_mesh": [3, 3, 1], "electron_barrier_with_HSE06_edges_eV": 1.23, "ceramic_HSE06_gap_on_its_mesh_eV": 5.34, "barrier_range_over_the_middle_atoms_eV": 0.62, "barrier_definition": "The bulk's HSE06 conduction edge, lined up on the electrostatic potential at the slab's middle atoms, less the slab's r²SCAN+rVV10 Fermi level. The range is the span of those atoms' line-ups. That span is between single sites of a thin, relaxed slab, and isn't the mean's error. In 173 test designs the innermost atoms alone moved the mean by at most about 0.25 eV.", "bulk_HSE06_and_r2SCAN_edges_seconds_on_16_CPUs": 61, "crystals": ["SrZrO₃ is indexed in Pnma, with a = 5.824 Å, b = 8.187 Å, c = 5.776 Å, as DFT relaxed it. It started from the Crystallography Open Database's entry 1528398, which PET-MAD relaxed first."], "structure_relaxed_by_PET_MAD": {"cell_angstrom": [[0.0, -8.187, 0.0], [8.203, 0.0, 0.0], [0.0, 0.0, 26.107]], "elements": ["Sr", "Sr", "O", "O", "O", "O", "Sr", "Sr", "O", "O", "O", "O", "Zr", "Zr", "Zr", "Zr", "O", "O", "O", "O", "Sr", "Sr", "O", "O", "O", "O", "Sr", "Sr", "O", "O", "O", "O", "Zr", "Zr", "Zr", "Zr", "O", "O", "O", "O", "Cr", "Cr", "Cr", "Cr", "Cr", "Cr", "Cr", "Cr", "Cr", "Cr", "Cr", "Cr", "Cr", "Cr", "Cr", "Cr", "Cr", "Cr", "Cr", "Cr", "Cr", "Cr", "Cr", "Cr", "Cr", "Cr", "Cr", "Cr", "Cr", "Cr", "Cr", "Cr", "Cr", "Cr", "Cr", "Cr", "Cr", "Cr", "Cr", "Cr", "Cr", "Cr", "Cr", "Cr", "Cr", "Cr", "Cr", "Cr"], "positions_angstrom": [[6.168, -6.148, 11.847], [2.013, -6.142, 11.926], [4.546, -3.937, 12.04], [4.558, -0.143, 12.089], [7.877, -4.237, 12.048], [7.839, -8.06, 12.1], [2.214, -2.077, 11.814], [6.273, -2.027, 11.738], [0.185, -2.048, 10.279], [2.105, -4.266, 10.295], [2.103, -8.033, 10.326], [4.309, -6.144, 10.155], [0.056, -0.029, 10.001], [0.055, -4.07, 9.985], [4.166, -8.196, 10.007], [4.17, -4.085, 9.986], [3.917, -2.044, 9.793], [6.213, -3.927, 9.64], [6.211, -0.172, 9.664], [8.142, -6.148, 9.752], [2.035, -6.141, 8.07], [6.082, -6.141, 8.014], [0.383, -3.769, 7.916], [0.383, -0.325, 7.916], [3.889, -4.418, 7.914], [3.889, -7.863, 7.914], [6.393, -2.047, 7.815], [2.253, -2.051, 7.576], [4.343, -2.051, 6.148], [6.255, -4.208, 6.286], [6.254, -8.082, 6.282], [0.217, -6.143, 6.198], [4.196, -8.124, 5.964], [0.126, -0.016, 5.985], [0.12, -4.082, 5.985], [4.192, -4.167, 5.963], [8.1, -2.052, 5.69], [2.16, -3.95, 5.731], [2.164, -0.163, 5.724], [4.224, -6.146, 5.5], [2.102, -8.372, 14.699], [2.129, -12.472, 14.702], [4.594, -8.274, 13.984], [4.635, -12.122, 13.907], [7.824, -8.169, 13.972], [7.827, -12.216, 13.89], [0.706, -10.43, 14.597], [0.711, -6.357, 14.705], [3.471, -10.407, 14.656], [3.566, -6.369, 14.657], [6.215, -10.514, 14.669], [6.222, -5.951, 14.781], [2.111, -10.437, 16.574], [2.119, -6.337, 16.57], [4.854, -10.408, 16.509], [4.846, -6.414, 16.544], [7.576, -10.411, 16.508], [7.586, -6.412, 16.557], [0.737, -8.408, 16.546], [0.709, -12.475, 16.52], [3.485, -8.394, 16.551], [3.526, -12.489, 16.522], [6.215, -8.379, 16.412], [6.216, -12.511, 16.326], [2.114, -8.401, 18.525], [2.114, -12.495, 18.525], [4.848, -8.401, 18.525], [4.848, -12.495, 18.525], [7.582, -8.401, 18.525], [7.582, -12.495, 18.525], [0.746, -10.448, 18.525], [0.746, -6.354, 18.525], [3.481, -10.448, 18.525], [3.481, -6.354, 18.525], [6.215, -10.448, 18.525], [6.215, -6.354, 18.525], [2.114, -10.448, 20.607], [2.114, -6.354, 20.607], [4.848, -10.448, 20.607], [4.848, -6.354, 20.607], [7.582, -10.448, 20.607], [7.582, -6.354, 20.607], [0.746, -8.401, 20.607], [0.746, -12.495, 20.607], [3.481, -8.401, 20.607], [3.481, -12.495, 20.607], [6.215, -8.401, 20.607], [6.215, -12.495, 20.607]]}, "structure_relaxed_by_DFT": {"cell_angstrom": [[0.0, -8.187, 0.0], [8.203, 0.0, 0.0], [0.0, 0.0, 26.107]], "elements": ["Sr", "Sr", "O", "O", "O", "O", "Sr", "Sr", "O", "O", "O", "O", "Zr", "Zr", "Zr", "Zr", "O", "O", "O", "O", "Sr", "Sr", "O", "O", "O", "O", "Sr", "Sr", "O", "O", "O", "O", "Zr", "Zr", "Zr", "Zr", "O", "O", "O", "O", "Cr", "Cr", "Cr", "Cr", "Cr", "Cr", "Cr", "Cr", "Cr", "Cr", "Cr", "Cr", "Cr", "Cr", "Cr", "Cr", "Cr", "Cr", "Cr", "Cr", "Cr", "Cr", "Cr", "Cr", "Cr", "Cr", "Cr", "Cr", "Cr", "Cr", "Cr", "Cr", "Cr", "Cr", "Cr", "Cr", "Cr", "Cr", "Cr", "Cr", "Cr", "Cr", "Cr", "Cr", "Cr", "Cr", "Cr", "Cr"], "positions_angstrom": [[6.19, -6.15, 11.772], [1.976, -6.141, 12.022], [4.523, -3.919, 12.032], [4.522, -0.196, 12.034], [7.891, -4.294, 12.044], [7.884, -8.009, 12.046], [2.258, -2.046, 11.91], [6.289, -2.054, 11.729], [0.244, -2.051, 10.314], [2.109, -4.324, 10.327], [2.108, -7.967, 10.333], [4.372, -6.145, 10.114], [0.074, -0.027, 10.0], [0.074, -4.074, 9.998], [4.16, -8.202, 9.99], [4.16, -4.086, 9.989], [3.859, -2.05, 9.761], [6.217, -3.881, 9.671], [6.216, -0.218, 9.67], [8.092, -6.145, 9.706], [2.035, -6.141, 8.07], [6.082, -6.141, 8.014], [0.383, -3.769, 7.916], [0.383, -0.325, 7.916], [3.889, -4.418, 7.914], [3.889, -7.863, 7.914], [6.393, -2.047, 7.815], [2.253, -2.051, 7.576], [4.343, -2.051, 6.148], [6.255, -4.208, 6.286], [6.254, -8.082, 6.282], [0.217, -6.143, 6.198], [4.196, -8.124, 5.964], [0.126, -0.016, 5.985], [0.12, -4.082, 5.985], [4.192, -4.167, 5.963], [8.1, -2.052, 5.69], [2.16, -3.95, 5.731], [2.164, -0.163, 5.724], [4.224, -6.146, 5.5], [2.112, -8.209, 14.932], [2.114, -12.308, 14.932], [4.696, -8.252, 13.946], [4.696, -12.243, 13.947], [7.725, -8.161, 13.957], [7.726, -12.334, 13.959], [0.715, -10.256, 14.898], [0.713, -6.168, 14.976], [3.505, -10.255, 14.959], [3.519, -6.168, 14.915], [6.221, -10.257, 14.87], [6.204, -6.162, 14.881], [2.113, -10.262, 17.006], [2.114, -6.168, 17.012], [4.854, -10.263, 17.008], [4.851, -6.171, 17.003], [7.579, -10.263, 16.995], [7.574, -6.171, 17.014], [0.725, -8.222, 16.985], [0.725, -12.302, 16.982], [3.502, -8.211, 16.985], [3.502, -12.313, 16.982], [6.214, -8.218, 16.896], [6.215, -12.308, 16.89], [2.113, -8.217, 19.105], [2.113, -12.311, 19.105], [4.848, -8.217, 19.105], [4.848, -12.311, 19.105], [7.582, -8.217, 19.105], [7.582, -12.311, 19.105], [0.746, -10.264, 19.105], [0.746, -6.17, 19.105], [3.48, -10.264, 19.105], [3.48, -6.17, 19.105], [6.215, -10.264, 19.105], [6.215, -6.17, 19.105], [2.113, -10.264, 21.188], [2.113, -6.17, 21.188], [4.848, -10.264, 21.188], [4.848, -6.17, 21.188], [7.582, -10.264, 21.188], [7.582, -6.17, 21.188], [0.746, -8.217, 21.188], [0.746, -12.311, 21.188], [3.48, -8.217, 21.188], [3.48, -12.311, 21.188], [6.215, -8.217, 21.188], [6.215, -12.311, 21.188]]}, "notes_on_the_results": {"warnings": ["The first layer has been pulled out of shape. For 4 of its 12 Cr, the nearest atom of the film's other layers is 3.25 to 3.27 Å away, against 2.49 Å as it was laid. Parting the film just behind that layer wasn't calculated."]}, "run_times": ["search of a film's placings with PET-MAD (88 atoms): 128 s on 16 vCPUs (AMD EPYC).", "r²SCAN+rVV10 relaxation of a slab in our DFT code, 5 runs (40 to 88 atoms): 81 to 964 s each on 16 vCPUs (AMD EPYC, Intel Xeon).", "r²SCAN+rVV10 levels of a slab in our DFT code (88 atoms): 95 s on 16 vCPUs (AMD EPYC)."]}